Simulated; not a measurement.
{"film": "amorphous As₂Se₃", "gas": "H₂O", "bond": "As–As", "reaction": "As–As + H₂O → As–OH + H–As", "method": "Plane-wave PAW DFT in VASP 6.6.1, at Γ, in fixed periodic cells with one molecule and no spin. The learned potential PET-MAD, with D3(BJ), proposed paths from each bond's roomiest sides, chose the bonds that DFT repeats, and chose the optimiser's steps. r²SCAN+rVV10 converged every minimum and saddle on its own forces at 400 eV, and relaxed down both sides of each saddle. Vibrations, and the energies that an outcome or a doubt quotes, are also at those settings. The other energies are single points at those structures, at 600 eV and with harder PAW datasets for most non-metals, in r²SCAN+rVV10, r²SCAN, rev-vdW-DF2 and PBE0-D3(BJ), of which the last three may prefer other structures. The top and the products were also tried as a triplet and with opposed spins, in r²SCAN+rVV10.", "cells": "The film is modelled by 6 periodic cells, with no surface, which were chosen from 10 for a low energy and a wide gap. First a learned NEP potential quenched them from the melt at a median of about 0.5 K/ps under 0.3 GPa, and the learned PET-MAD-S 1.6 annealed those. r²SCAN, in an earlier build of our DFT code, then aged each by keeping whichever of over 100 local disturbances lowered it, and r²SCAN+rVV10 relaxed it to zero stress. This record uses 5 of them, with their atoms relaxed again in VASP.", "atoms_in_a_cell": {"As": 42, "Se": 63}, "check_against_measurements": "These reactions missed our check against the literature, which is thin, and covers only H₂O and H₂ at Si–O, Ge–O, Si–Si and Si–N. With zero-point energies, r²SCAN+rVV10's lowest energies of reaction were 0.5 to 1.6 eV under four measured enthalpies, in silica, a sodium silicate and amorphous silicon, with one sign right. That mean error of 1.1 eV, or 530% of their size, misses both our first mark of 35% and the looser 0.3 eV that replaced it. Looking afterwards, we found each measured value between our lowest and typical ones, so these quickly made cells' most strained bonds are probably weaker than those that such measurements see. Only two of three measured orders were right, as H₂ came out harder to free from silicon than from its nitride. Two barriers met their mark of 25% on average, which says little: H₂'s release from silicon was 36% too high, and SiO₂'s typical barrier for H₂O matched a value that a model only extrapolates from the growth of cracks.", "known_errors": "In 14 such reactions of small molecules, all four functionals put the top too low against CCSD(T), by 0.16 to 0.23 eV on average (12 to 18%). So their agreement doesn't bound the error, and a rate may be 10³ to 10⁴ times too high at 25 °C, though tunnelling would raise the true one. Their energies of reaction were 0.03 to 0.05 eV off (4 to 8%). At 26 bonds in films, none of them a sulphide or selenide, our second DFT code agreed in r²SCAN+rVV10 to about 0.01 eV (1 to 2%). So did a 2×2×2 mesh, but for In₂O₃ and silicon's Si–Si, where it was 0.05 to 0.08 eV higher (3 to 13%). The search can miss the molecule's lowest pose near a bond, which leaves a barrier too low. The rest is by the learned potential. In a cell twice as wide, tops moved by 0.05 eV on average (3%) and products by 0.08 eV (13%), mostly down. The choice of random bonds leaves a typical value unsure by about 0.2 eV (11% of a top, and 27% of an energy of reaction), and a lowest value depends on these cells' few most strained bonds. In eight cases of silicon's compounds with no metal, a search with twice the effort moved no lowest or median top or energy of reaction by over 0.07 eV (7% of their mean size).", "definitions": "The molecule H–Y splits across one of the film's bonds M–X, to give M–Y and X–H. Here M is As, X is As, and Y is the molecule's O. Energies over the free gas include the strain of making room in a cell of fixed volume, which a surface would spare, and which can outweigh the bonds' own energies in a dense film or for a large molecule. The molecule reacts alone, inside the film. A second molecule, a surface, a charge or a radical can lower the barrier greatly. Other reactions, as where H goes to an atom that isn't bonded to M, weren't searched, and may be easier or end lower. These products too may lie lower once they have moved further apart. The top is the path's highest saddle, and the barrier counts from the lowest minimum found before it, which is usually the intact molecule near the bond or bound to M. Its way through the film to that minimum isn't included, and may be the slower step. The potential also proposed other forms of the molecule and of the products near the path's two ends, and the ways between those and the path weren't followed. The energy of reaction is that of the products' lowest form found. Where the film relaxed lower once the gas was taken away, energies count from that. Rates are for one bond, by harmonic transition-state theory, with no tunnelling or back reaction. Only the molecule, M, X and X's own H vibrate, none more softly than 60 cm⁻¹. A prefactor goes with the barrier as given, and so holds the zero-point term. The rate at 1 bar is the rate once there times the chance that a molecule is there, in equilibrium with an ideal gas, and free energies have each gas at 1 bar. The film needn't last at these temperatures.", "search": "The cells have 36 such bonds, counting each from both ends. The potential searched 32 at random, and 4 more whose tops or products were their cell's lowest in a quicker look at the rest. At the random ones it found a saddle at 19, other bonds reacting too or instead at 7, products that didn't last at 3, no path at 2 and the molecule splitting at another bond first at 1. Those counts aren't DFT's.", "summary_eV": {"the lowest top over the free gas": {"r²SCAN+rVV10": 1.08, "r²SCAN": 1.28, "rev-vdW-DF2": 0.93, "PBE0-D3(BJ)": 1.29}, "the barrier at the bond with the lowest top": {"r²SCAN+rVV10": 1.44, "r²SCAN": 1.44, "rev-vdW-DF2": 1.26, "PBE0-D3(BJ)": 1.62}, "the lowest energy of reaction": {"r²SCAN+rVV10": 0.28, "r²SCAN": 0.48, "rev-vdW-DF2": 0.38, "PBE0-D3(BJ)": 0.36}, "a typical top over the free gas": {"r²SCAN+rVV10": 1.85, "r²SCAN": 2.06, "rev-vdW-DF2": 1.73, "PBE0-D3(BJ)": 2.02, "note": "It's over 3 bonds. The potential found a path of this reaction's own at only 19 of 32 random bonds. M and X stay bonded at 1 of them. A doubt at one of them: The path's stretches weren't all joined by saddles' own descents, so it may have a further hump."}, "a typical barrier": {"r²SCAN+rVV10": 2.31, "r²SCAN": 2.33, "rev-vdW-DF2": 2.14, "PBE0-D3(BJ)": 2.45, "note": "It's over 3 bonds. The potential found a path of this reaction's own at only 19 of 32 random bonds. M and X stay bonded at 1 of them. A doubt at one of them: The path's stretches weren't all joined by saddles' own descents, so it may have a further hump."}, "a typical energy of reaction": {"r²SCAN+rVV10": 0.9, "r²SCAN": 1.11, "rev-vdW-DF2": 0.86, "PBE0-D3(BJ)": 1.01, "note": "It's over 3 bonds. The potential found a path of this reaction's own at only 19 of 32 random bonds. M and X stay bonded at 1 of them."}}, "methods_agree_on": {"the sign of the lowest energy of reaction": true, "the sign of a typical energy of reaction": true, "the order of the bonds' tops": true, "the order of their energies of reaction": true}, "bonds": [{"cell": 1, "atoms_M_and_X": [19, 15], "chosen_for": "being typical", "outcome": "The path has one saddle. The barrier counts from another minimum of the molecule's, which lies 0.06 eV under the path's start. The products' lowest form is 0.41 eV under the path's own end.", "over_the_free_gas_and_the_bare_film_eV": {"before the top": {"r²SCAN+rVV10": -0.47, "r²SCAN": -0.27, "rev-vdW-DF2": -0.44, "PBE0-D3(BJ)": -0.45}, "top": {"r²SCAN+rVV10": 1.73, "r²SCAN": 1.94, "rev-vdW-DF2": 1.7, "PBE0-D3(BJ)": 1.84}, "products": {"r²SCAN+rVV10": 0.89, "r²SCAN": 1.1, "rev-vdW-DF2": 0.89, "PBE0-D3(BJ)": 0.97}}, "barrier_eV": {"r²SCAN+rVV10": 2.2, "r²SCAN": 2.21, "rev-vdW-DF2": 2.13, "PBE0-D3(BJ)": 2.29}, "r²SCAN+rVV10": {"zero-point_energies_to_add_eV": {"before the top": 0.07, "top": -0.05, "products": 0.0}, "top's_imaginary_wavenumber_with_the_rest_of_the_film_held_per_cm": 271, "bare_film": {"M's_neighbours_Å": "Se 2.37, Se 2.42, As 2.48", "X's_neighbours_Å": "Se 2.40, Se 2.45, As 2.48", "angles_at_X_from_M_degrees": [87, 88], "distances_Å": {"M–X": 2.48}, "Bader_charges": {"M": 0.36, "X": 0.33}, "gap_at_Γ_eV": {"r²SCAN+rVV10": 1.53, "PBE0-D3(BJ)": 2.72}}, "before the top": {"distances_Å": {"M–X": 2.48, "M–Y": 4.56, "Y–H": 0.98, "X–H": 3.48}, "Bader_charges": {"M": 0.36, "X": 0.33, "Y": -1.24, "H": 0.6}, "Y's_neighbours_Å": "H 0.98, H 0.98", "gap_at_Γ_eV": {"r²SCAN+rVV10": 1.54, "PBE0-D3(BJ)": 2.73}}, "top": {"distances_Å": {"M–X": 3.65, "M–Y": 1.99, "Y–H": 1.16, "X–H": 1.81}, "Bader_charges": {"M": 0.78, "X": 0.1, "Y": -1.17, "H": 0.41}, "other_bonds_changed": {"made": {"As–As(X)": 1}}, "gap_at_Γ_eV": {"r²SCAN+rVV10": 1.25, "PBE0-D3(BJ)": 2.38}}, "products": {"distances_Å": {"M–X": 3.7, "M–Y": 1.82, "Y–H": 4.53, "X–H": 1.54}, "Bader_charges": {"M": 0.95, "X": 0.58, "Y": -1.21, "H": -0.23}, "Y's_neighbours_Å": "H 0.98, As 1.82", "gap_at_Γ_eV": {"r²SCAN+rVV10": 1.52, "PBE0-D3(BJ)": 2.71}}, "atoms_about_M_at_the_top_Å": "As(M) 0.00 0.00 0.00; O(Y) -0.19 -1.94 -0.41; Se 1.87 -0.03 -1.41; Se -1.77 0.67 -1.41; H 0.65 -2.37 -0.17; H(H) -1.03 -2.25 0.34; As(X) -2.09 -2.39 1.80; Se -0.12 -1.92 3.19; Se -3.35 -0.37 1.97; As -0.14 -3.52 -2.80; As -4.23 -4.10 2.72", "rates": {"25 °C": {"log10_prefactor_per_s": 14.0, "log10_rate_once_there_per_s": -23.1, "log10_rate_at_1_bar_per_s": -23.5, "its_range_over_the_methods": [-26.8, -22.8], "free_energy_of_reaction_eV": 1.33}, "400 °C": {"log10_prefactor_per_s": 12.8, "log10_rate_once_there_per_s": -3.7, "log10_rate_at_1_bar_per_s": -7.6, "its_range_over_the_methods": [-9.2, -7.4], "free_energy_of_reaction_eV": 1.93}, "900 °C": {"log10_prefactor_per_s": 12.4, "log10_rate_once_there_per_s": 2.9, "log10_rate_at_1_bar_per_s": -2.1, "its_range_over_the_methods": [-3.0, -1.9], "free_energy_of_reaction_eV": 2.66}}}}, {"cell": 2, "atoms_M_and_X": [16, 23], "chosen_for": "a low top and low products", "outcome": "The path has 2 saddles. The barrier counts from another minimum of the molecule's, which lies 0.52 eV under the path's start. With the rest of the film held, the reacting atoms have no unstable vibration at the top, so their softest stands in for it, and any rate is rougher. The products' lowest form is 0.16 eV under the path's own end.", "over_the_free_gas_and_the_bare_film_eV": {"before the top": {"r²SCAN+rVV10": -0.36, "r²SCAN": -0.15, "rev-vdW-DF2": -0.33, "PBE0-D3(BJ)": -0.33}, "top": {"r²SCAN+rVV10": 1.08, "r²SCAN": 1.28, "rev-vdW-DF2": 0.93, "PBE0-D3(BJ)": 1.29}, "products": {"r²SCAN+rVV10": 0.28, "r²SCAN": 0.48, "rev-vdW-DF2": 0.38, "PBE0-D3(BJ)": 0.36}}, "barrier_eV": {"r²SCAN+rVV10": 1.44, "r²SCAN": 1.44, "rev-vdW-DF2": 1.26, "PBE0-D3(BJ)": 1.62}, "r²SCAN+rVV10": {"zero-point_energies_to_add_eV": {"before the top": 0.06, "top": 0.05, "products": 0.0}, "each_step's_start,_saddle_and_end_over_the_path's_start,_at_the_search's_settings,_eV": [[0.0, 0.91, 0.65], [0.65, 0.67, 0.24]], "bare_film": {"M's_neighbours_Å": "Se 2.39, Se 2.40, As 2.57", "X's_neighbours_Å": "Se 2.37, Se 2.47, As 2.57", "angles_at_X_from_M_degrees": [97, 98], "distances_Å": {"M–X": 2.57}, "Bader_charges": {"M": 0.33, "X": 0.36}, "gap_at_Γ_eV": {"r²SCAN+rVV10": 1.42, "PBE0-D3(BJ)": 2.62}}, "before the top": {"distances_Å": {"M–X": 2.56, "M–Y": 5.18, "Y–H": 0.97, "X–H": 5.87}, "Bader_charges": {"M": 0.31, "X": 0.36, "Y": -1.27, "H": 0.62}, "Y's_neighbours_Å": "H 0.97, H 0.97", "gap_at_Γ_eV": {"r²SCAN+rVV10": 1.37, "PBE0-D3(BJ)": 2.56}}, "top": {"distances_Å": {"M–X": 3.88, "M–Y": 2.77, "Y–H": 0.98, "X–H": 2.36}, "Bader_charges": {"M": 0.49, "X": 0.26, "Y": -1.26, "H": 0.59}, "gap_at_Γ_eV": {"r²SCAN+rVV10": 0.89, "PBE0-D3(BJ)": 1.84}}, "products": {"distances_Å": {"M–X": 4.01, "M–Y": 1.82, "Y–H": 4.41, "X–H": 1.53}, "Bader_charges": {"M": 0.94, "X": 0.59, "Y": -1.21, "H": -0.22}, "Y's_neighbours_Å": "H 0.99, As 1.82", "gap_at_Γ_eV": {"r²SCAN+rVV10": 1.44, "PBE0-D3(BJ)": 2.63}}, "atoms_about_M_at_the_top_Å": "As(M) 0.00 0.00 0.00; Se 0.47 -1.36 -1.81; Se 2.22 0.83 0.22; H(H) -0.09 2.59 -0.19; O(Y) -0.61 2.63 0.64; H 0.02 2.81 1.36; As(X) 0.54 2.97 -2.44; Se 2.10 1.57 -3.42; As -2.97 3.64 -0.70; Se 2.12 4.55 -1.38; As -1.47 4.82 2.41", "rates": {"25 °C": {"log10_prefactor_per_s": 12.4, "log10_rate_once_there_per_s": -11.9, "log10_rate_at_1_bar_per_s": -13.5, "its_range_over_the_methods": [-17.0, -11.1], "free_energy_of_reaction_eV": 0.71}, "400 °C": {"log10_prefactor_per_s": 12.3, "log10_rate_once_there_per_s": 1.5, "log10_rate_at_1_bar_per_s": -2.9, "its_range_over_the_methods": [-4.5, -1.8], "free_energy_of_reaction_eV": 1.31}, "900 °C": {"log10_prefactor_per_s": 12.2, "log10_rate_once_there_per_s": 6.1, "log10_rate_at_1_bar_per_s": 0.9, "its_range_over_the_methods": [0.0, 1.5], "free_energy_of_reaction_eV": 2.06}}}}, {"cell": 2, "atoms_M_and_X": [23, 16], "chosen_for": "being typical", "outcome": "The path has 2 saddles. The products' lowest form is 0.27 eV under the path's own end.", "over_the_free_gas_and_the_bare_film_eV": {"before the top": {"r²SCAN+rVV10": -0.25, "r²SCAN": -0.05, "rev-vdW-DF2": -0.2, "PBE0-D3(BJ)": -0.27}, "top": {"r²SCAN+rVV10": 1.96, "r²SCAN": 2.18, "rev-vdW-DF2": 1.82, "PBE0-D3(BJ)": 2.12}, "products": {"r²SCAN+rVV10": 0.71, "r²SCAN": 0.91, "rev-vdW-DF2": 0.75, "PBE0-D3(BJ)": 0.81}}, "barrier_eV": {"r²SCAN+rVV10": 2.21, "r²SCAN": 2.23, "rev-vdW-DF2": 2.02, "PBE0-D3(BJ)": 2.38}, "r²SCAN+rVV10": {"zero-point_energies_to_add_eV": {"before the top": 0.07, "top": -0.04, "products": -0.01}, "top's_imaginary_wavenumber_with_the_rest_of_the_film_held_per_cm": 102, "each_step's_start,_saddle_and_end_over_the_path's_start,_at_the_search's_settings,_eV": [[0.0, 1.65, 1.62], [1.64, 2.17, 1.17]], "bare_film": {"M's_neighbours_Å": "Se 2.37, Se 2.47, As 2.57", "X's_neighbours_Å": "Se 2.39, Se 2.40, As 2.57", "angles_at_X_from_M_degrees": [96, 97], "distances_Å": {"M–X": 2.57}, "Bader_charges": {"M": 0.36, "X": 0.33}, "gap_at_Γ_eV": {"r²SCAN+rVV10": 1.42, "PBE0-D3(BJ)": 2.62}}, "before the top": {"distances_Å": {"M–X": 2.54, "M–Y": 5.01, "Y–H": 0.98, "X–H": 3.31}, "Bader_charges": {"M": 0.35, "X": 0.4, "Y": -1.26, "H": 0.6}, "Y's_neighbours_Å": "H 0.97, H 0.98", "gap_at_Γ_eV": {"r²SCAN+rVV10": 1.39, "PBE0-D3(BJ)": 2.59}}, "top": {"distances_Å": {"M–X": 2.55, "M–Y": 2.23, "Y–H": 2.67, "X–H": 1.54}, "Bader_charges": {"M": 0.7, "X": 0.7, "Y": -1.19, "H": -0.11}, "gap_at_Γ_eV": {"r²SCAN+rVV10": 1.35, "PBE0-D3(BJ)": 2.56}}, "products": {"distances_Å": {"M–X": 4.77, "M–Y": 1.79, "Y–H": 2.26, "X–H": 1.54}, "Bader_charges": {"M": 1.0, "X": 0.61, "Y": -1.22, "H": -0.22}, "Y's_neighbours_Å": "H 1.00, As 1.79", "gap_at_Γ_eV": {"r²SCAN+rVV10": 1.39, "PBE0-D3(BJ)": 2.59}}, "atoms_about_M_at_the_top_Å": "As(M) 0.00 0.00 0.00; O(Y) -0.95 0.15 2.02; Se 1.60 1.69 0.76; Se 1.88 -1.27 -1.03; As(X) -0.47 -2.05 1.44; H -0.32 0.34 2.75; As -0.14 2.96 1.94; Se 1.58 -1.97 2.64; H(H) -1.64 -2.41 2.37; As -3.41 1.06 1.34; Se 0.06 -4.17 0.41; Se -3.83 -3.10 3.05", "rates": {"25 °C": {"log10_prefactor_per_s": 14.1, "log10_rate_once_there_per_s": -23.3, "log10_rate_at_1_bar_per_s": -27.4, "its_range_over_the_methods": [-31.0, -25.0], "free_energy_of_reaction_eV": 1.15}, "400 °C": {"log10_prefactor_per_s": 12.9, "log10_rate_once_there_per_s": -3.6, "log10_rate_at_1_bar_per_s": -9.5, "its_range_over_the_methods": [-11.1, -8.4], "free_energy_of_reaction_eV": 1.76}, "900 °C": {"log10_prefactor_per_s": 12.6, "log10_rate_once_there_per_s": 3.1, "log10_rate_at_1_bar_per_s": -3.1, "its_range_over_the_methods": [-4.1, -2.5], "free_energy_of_reaction_eV": 2.53}}}, "doubts": ["Some of these results are doubtful; see the notes after them."], "notes_on_the_results": {"doubts": ["The path's stretches weren't all joined by saddles' own descents, so it may have a further hump."]}}, {"cell": 2, "atoms_M_and_X": [42, 24], "chosen_for": "a low top", "outcome": "The path has 2 saddles. The products' lowest form is 0.05 eV under the path's own end.", "over_the_free_gas_and_the_bare_film_eV": {"top": {"r²SCAN+rVV10": 1.2, "r²SCAN": 1.41, "rev-vdW-DF2": 1.06, "PBE0-D3(BJ)": 1.35}, "products": {"r²SCAN+rVV10": 0.55, "r²SCAN": 0.76, "rev-vdW-DF2": 0.5, "PBE0-D3(BJ)": 0.62}}, "r²SCAN+rVV10": {"zero-point_energies_to_add_eV": {"before the top": 0.06, "top": -0.06, "products": -0.01}, "top's_imaginary_wavenumber_with_the_rest_of_the_film_held_per_cm": 800, "each_step's_start,_saddle_and_end_over_the_path's_start,_at_the_search's_settings,_eV": [[0.0, 0.64, 0.62], [0.62, 0.71, 0.11]], "bare_film": {"M's_neighbours_Å": "Se 2.40, Se 2.41, As 2.52", "X's_neighbours_Å": "Se 2.40, Se 2.46, As 2.52", "angles_at_X_from_M_degrees": [86, 96], "distances_Å": {"M–X": 2.52}, "Bader_charges": {"M": 0.39, "X": 0.36}, "gap_at_Γ_eV": {"r²SCAN+rVV10": 1.42, "PBE0-D3(BJ)": 2.62}}, "before the top": {"distances_Å": {"M–X": 2.56, "M–Y": 2.13, "Y–H": 0.99, "X–H": 3.19}, "Bader_charges": {"M": 0.61, "X": 0.34, "Y": -1.21, "H": 0.62}, "Y's_neighbours_Å": "H 0.99, H 1.03, As 2.13", "gap_at_Γ_eV": {"r²SCAN+rVV10": 1.24, "PBE0-D3(BJ)": 2.4}}, "top": {"distances_Å": {"M–X": 3.6, "M–Y": 1.99, "Y–H": 1.22, "X–H": 1.83}, "Bader_charges": {"M": 0.84, "X": 0.16, "Y": -1.15, "H": 0.35}, "other_bonds_changed": {"made": {"As(M)–Se": 1}, "parted": {"As(M)–Se": 1}}, "gap_at_Γ_eV": {"r²SCAN+rVV10": 1.13, "PBE0-D3(BJ)": 2.32}}, "products": {"distances_Å": {"M–X": 3.17, "M–Y": 1.83, "Y–H": 4.57, "X–H": 1.53}, "Bader_charges": {"M": 0.97, "X": 0.61, "Y": -1.19, "H": -0.22}, "Y's_neighbours_Å": "H 0.98, As 1.83", "other_bonds_changed": {"made": {"As–Se": 1, "As(M)–Se": 1}}, "gap_at_Γ_eV": {"r²SCAN+rVV10": 1.36, "PBE0-D3(BJ)": 2.55}}, "atoms_about_M_at_the_top_Å": "As(M) 0.00 0.00 0.00; O(Y) 0.46 0.00 -1.93; H(H) 0.07 -1.14 -2.08; Se 0.19 2.37 0.15; H -0.26 0.55 -2.34; Se 2.27 -0.74 0.42; As(X) -0.68 -2.81 -2.13; Se -2.05 -1.79 -3.95; Se 1.20 -3.61 -3.33", "rates": {"25 °C": {"log10_prefactor_per_s": 14.7, "log10_rate_at_1_bar_per_s": -13.9, "its_range_over_the_methods": [-17.6, -11.7], "free_energy_of_reaction_eV": 0.97}, "400 °C": {"log10_prefactor_per_s": 13.7, "log10_rate_at_1_bar_per_s": -3.4, "its_range_over_the_methods": [-5.0, -2.4], "free_energy_of_reaction_eV": 1.55}, "900 °C": {"log10_prefactor_per_s": 13.5, "log10_rate_at_1_bar_per_s": 0.4, "its_range_over_the_methods": [-0.5, 1.0], "free_energy_of_reaction_eV": 2.27}}}, "doubts": ["Some of these results are doubtful; see the notes after them."], "notes_on_the_results": {"doubts": ["With the gas taken from the path's start, the film relaxes to a form 0.56 eV over its first, so energies over the bare film may be too high by as much, and the barrier off by as much."]}}, {"cell": 4, "atoms_M_and_X": [29, 1], "chosen_for": "being typical", "outcome": "The path has one saddle. The barrier counts from another minimum of the molecule's, which lies 0.29 eV under the path's start. M and X stay bonded in the products.", "over_the_free_gas_and_the_bare_film_eV": {"before the top": {"r²SCAN+rVV10": -0.65, "r²SCAN": -0.47, "rev-vdW-DF2": -0.61, "PBE0-D3(BJ)": -0.6}, "top": {"r²SCAN+rVV10": 1.87, "r²SCAN": 2.07, "rev-vdW-DF2": 1.67, "PBE0-D3(BJ)": 2.09}, "products": {"r²SCAN+rVV10": 1.1, "r²SCAN": 1.31, "rev-vdW-DF2": 0.95, "PBE0-D3(BJ)": 1.26}}, "barrier_eV": {"r²SCAN+rVV10": 2.52, "r²SCAN": 2.55, "rev-vdW-DF2": 2.28, "PBE0-D3(BJ)": 2.69}, "r²SCAN+rVV10": {"zero-point_energies_to_add_eV": {"before the top": 0.06, "top": -0.07, "products": -0.02}, "top's_imaginary_wavenumber_with_the_rest_of_the_film_held_per_cm": 1029, "bare_film": {"M's_neighbours_Å": "Se 2.39, Se 2.43, As 2.55", "X's_neighbours_Å": "Se 2.40, Se 2.43, As 2.55", "angles_at_X_from_M_degrees": [101, 103], "distances_Å": {"M–X": 2.55}, "Bader_charges": {"M": 0.38, "X": 0.3}, "gap_at_Γ_eV": {"r²SCAN+rVV10": 1.32, "PBE0-D3(BJ)": 2.53}}, "before the top": {"distances_Å": {"M–X": 2.54, "M–Y": 3.98, "Y–H": 0.97, "X–H": 4.97}, "Bader_charges": {"M": 0.38, "X": 0.31, "Y": -1.27, "H": 0.62}, "Y's_neighbours_Å": "H 0.97, H 0.98", "gap_at_Γ_eV": {"r²SCAN+rVV10": 1.3, "PBE0-D3(BJ)": 2.51}}, "top": {"distances_Å": {"M–X": 2.51, "M–Y": 2.07, "Y–H": 1.6, "X–H": 1.6}, "Bader_charges": {"M": 0.76, "X": 0.37, "Y": -1.15, "H": 0.12}, "gap_at_Γ_eV": {"r²SCAN+rVV10": 1.3, "PBE0-D3(BJ)": 2.49}}, "products": {"distances_Å": {"M–X": 2.67, "M–Y": 1.82, "Y–H": 3.18, "X–H": 1.53}, "Bader_charges": {"M": 0.99, "X": 0.59, "Y": -1.21, "H": -0.2}, "Y's_neighbours_Å": "H 0.99, As 1.82", "gap_at_Γ_eV": {"r²SCAN+rVV10": 1.19, "PBE0-D3(BJ)": 2.35}}, "atoms_about_M_at_the_top_Å": "As(M) 0.00 0.00 0.00; O(Y) -1.17 -1.38 1.00; Se 0.96 1.48 1.65; As(X) -2.35 0.88 0.16; H -1.17 -1.29 1.98; H(H) -2.53 -0.66 0.55; Se 0.96 1.91 -1.66; Se -2.67 1.84 2.33; Se -3.23 2.30 -1.51; As -3.48 -2.93 -0.87", "rates": {"25 °C": {"log10_prefactor_per_s": 14.1, "log10_rate_once_there_per_s": -28.5, "log10_rate_at_1_bar_per_s": -28.5, "its_range_over_the_methods": [-31.3, -24.3], "free_energy_of_reaction_eV": 1.51}, "400 °C": {"log10_prefactor_per_s": 12.8, "log10_rate_once_there_per_s": -6.1, "log10_rate_at_1_bar_per_s": -8.2, "its_range_over_the_methods": [-9.9, -6.7], "free_energy_of_reaction_eV": 2.09}, "900 °C": {"log10_prefactor_per_s": 12.4, "log10_rate_once_there_per_s": 1.5, "log10_rate_at_1_bar_per_s": -2.2, "its_range_over_the_methods": [-3.2, -1.4], "free_energy_of_reaction_eV": 2.8}}}}], "run_times": ["r²SCAN+rVV10 relaxation of the film alone, in VASP, 5 runs (105 atoms): 511 to 1,523 s each on 16 vCPUs (AMD EPYC, Intel Xeon).", "a search for the reaction's paths with the learned potential PET-MAD and D3(BJ), 5 runs (108 atoms): 2,900 to 5,951 s each on 8 vCPUs (AMD EPYC).", "r²SCAN+rVV10 search for the saddle and its two sides, in VASP, with the learned potential PET-MAD choosing the steps, 6 runs (108 atoms): 3,994 to 11,594 s each on 16 vCPUs (AMD EPYC, Intel Xeon).", "r²SCAN+rVV10 relaxation of the products, in VASP, with the learned potential PET-MAD choosing the steps, 5 runs (108 atoms): 824 to 1,453 s each on 16 vCPUs (AMD EPYC, Intel Xeon).", "single points in r²SCAN+rVV10, then rev-vdW-DF2, then r²SCAN, then PBE0-D3(BJ), in VASP, 19 runs (3 to 108 atoms): 158 to 10,834 s each on 16 vCPUs (AMD EPYC, Intel Xeon).", "r²SCAN+rVV10 vibrations of the reacting atoms, by finite differences, in VASP, 20 runs (105 to 108 atoms): 1,125 to 5,914 s each on 16 vCPUs (AMD EPYC, Intel Xeon).", "r²SCAN+rVV10 single points with no spin, opposed spins and as a triplet, in VASP, 10 runs (108 atoms): 853 to 1,434 s each on 16 vCPUs (AMD EPYC, Intel Xeon).", "r²SCAN+rVV10 single points with no spin, as a triplet and with opposed spins on the triplet's largest moments, in VASP (108 atoms): 1,703 s on 16 vCPUs (AMD EPYC).", "r²SCAN+rVV10 relaxation of the film once the gas is taken out, in VASP, with the learned potential PET-MAD choosing the steps, 5 runs (105 atoms): 610 to 1,920 s each on 16 vCPUs (AMD EPYC, Intel Xeon).", "r²SCAN+rVV10 relaxation and vibrations of the free gas, in VASP (3 atoms): 507 s on 16 vCPUs (Intel Xeon)."]}